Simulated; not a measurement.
{"property": "adsorption energy", "adsorbate": "Ta(NtBu)(NEt2)3", "adsorbate_name": "(tert-butylimido)tris(diethylamido)tantalum", "adsorbate_formula": "C16H39N4Ta", "surface": "TiN(111), with a full layer of O in the places of the next N, and H on one O in three", "series": ["Adsorption of compounds of Ta on TiN(111), with a full layer of O in the places of the next N, and H on one O in three, changing the ligands", "Adsorption of Ta(NtBu)(NEt2)3 on the metals, nitrides and oxides that meet in selective deposition, changing the surface", "Adsorption of Ta(NtBu)(NEt2)3 on TiN(111), changing how the surface is ended"], "definition": "The energy of the slab with one adsorbate, less those of the relaxed clean slab and the free adsorbate, so that a negative one means binding. It has no zero-point, thermal or spin–orbit term.", "method": "Plane-wave PAW DFT, with a dipole correction and Gaussian smearing of 0.2 eV, extrapolated to none. r²SCAN+rVV10 relaxed the slabs at a cutoff of 570 eV with a shifted 2×2 mesh, and their energies are single points with a shifted 3×3 mesh. rev-vdW-DF2 and vdW-DF2 each relaxed the lowest structure and its references again, with no search of its own (so a looser form may be lower in it) and with the slab scaled to its own lattice, at 510 eV (570 for vdW-DF2). The free adsorbate is in a box, at Γ with 0.01 eV of smearing, relaxed from a conformer that the learned potential OrbMol chose. The DFT code's cutoffs are the middle of a smooth edge, and its single points have its search for lower electronic states. The slab's runs have no spin.", "slab": "The slab was cut from the bulk crystal, with 7 atomic layers, of which 4 are Ti. The lowest 3 are held at the bulk's places. A held layer of O covers its back. Its pattern was then repeated in a wider cell. Its cell has 84 Ti, 63 N, 42 O and 7 H, and one adsorbate on one side, which is 0.62 per nm².", "search": "The learned potential PET-MAD with D3 and another learned potential proposed poses from 240 starts and 48 further moves. DFT took a few steps in 10 trials, and went on to relax 5. The search was for the whole molecule, and didn't look for its reactions, whose products may lie much lower. Starts were put in contact, so a barrier may lie between the gas and a structure here.", "known_errors": "This sort of face wasn't checked against measurements. On others r²SCAN+rVV10 mostly bound small adsorbates too strongly, with mean errors of 23% for atoms, radicals and CO on bare metals, 31% for other molecules there and 41% on bare conducting compounds. Against the RPA on its own structures, on Cu, Ru, Mo and TiN, r²SCAN+rVV10 bound molecules more strongly by 0.42 eV on average (44%, in 38 cases), and atoms and radicals by 0.45 eV (12%, in 17). rev-vdW-DF2 did so by 21% and 13%. In 70 random cases, two searches that were at least as thorough as this one differed by over 0.05 eV in five (by up to 1.2 eV, or about 50%), and in a sixth only one of them found a minimum with the molecule whole. So a lower structure is missed in a few per cent or more. In 25 cases, 1.3 to 2 times the area moved the energy by 0.02 eV on average (1%), and 0.19 at most. On ten metallic faces two more held layers moved CO's and O's energies by 0.06 eV on average (2%), and by 0.13 at most.", "notes": ["The full, ordered layer is an idealised ending.", "Relaxed again without the slab, the molecule ended 0.01 eV below its first form in r²SCAN+rVV10, and the energies count from that lower one, which needn't be the lower in the other functionals."], "adsorption_energy_eV": {"r²SCAN+rVV10": -1.51, "rev-vdW-DF2": null, "vdW-DF2": -1.17}, "why_null": {"rev-vdW-DF2": "It didn't keep this form in that functional. It has become C16H40N4Ta (with H from the slab, with no bond to the surface). Within the slab 1 O–H bond opened."}, "agreement": "The 2 functionals agree on the sign. They span 0.34 eV, or 23% of r²SCAN+rVV10's value.", "lower_product_from_another_start": {"about": "So in r²SCAN+rVV10 the whole adsorbate is at best metastable. The barrier to this wasn't calculated and may be high, and other products may lie lower.", "binding": "It has become C16H40N4Ta (with H from the slab, with no bond to the surface). Within the slab 1 O–H bond opened.", "energy_from_the_same_zero_eV": {"r²SCAN+rVV10": -1.94, "rev-vdW-DF2": -1.72, "vdW-DF2": -1.68}}, "log10_of_the_desorption_rate_per_s": {"about": "Only an estimate, which takes the binding energy for the barrier. Its prefactor of 1e16 per second is assumed, and could be off by two or three powers of ten. Each 0.1 eV of error in the energy is about another, and r²SCAN+rVV10 mostly binds too strongly, so the true rate is probably higher, and may lie outside the range. A reaction may come first.", "150 °C": {"r²SCAN+rVV10": -2, "range_over_the_functionals": [-2, 2]}, "300 °C": {"r²SCAN+rVV10": 3, "range_over_the_functionals": [3, 6]}}, "in_r²SCAN+rVV10": {"geometry": {"about": "A bond here is a distance within 0.4 Å of the sum of two covalent radii, or 0.3 Å with H.", "binding": "No atom of it is within bonding distance of the surface. It accepts 1 hydrogen bond.", "hydrogen_bonds_ang": [{"surface O–H···N": 1.65}], "height_of_its_lowest_C_over_the_outermost_O_ang": 2.7, "its_most_changed_bonds_free_and_adsorbed_ang": {"Ta–N": [[2.011, 2.093], [1.987, 1.97], [1.78, 1.773], [1.999, 1.992]], "C–N": [[1.458, 1.485], [1.458, 1.477], [1.46, 1.462], [1.434, 1.435]]}, "largest_move_in_the_slab_but_for_H_ang": {"Ti": 0.05}, "shortest_distance_to_its_periodic_images_ang": 4.63}, "parts_of_the_energy_eV": {"straining_the_slab": 0.21, "straining_the_adsorbate": 0.34, "between_its_periodic_images_without_the_slab": -0.02, "joining_the_two_in_those_shapes": -2.04}, "rVV10's_term_within_the_whole_eV": -1.05, "bader_charges_e": {"net_on_the_adsorbate's_atoms": 0.13, "at_its_closest_bonds_before_and_after": {"surface H (which had bonds to 1 O)": [0.61, 0.61], "adsorbate N (which had bonds to 2 C and 1 Ta)": [-1.25, -1.23]}}, "dipole_of_the_free_adsorbate_debye": 1.63, "work_function_clean_and_covered_eV": [3.53, 3.31], "d_band_centre_of_the_clean_site_from_the_fermi_level_eV": {"Ti": 0.76}, "other_relaxed_structures": [{"binding": "No atom of it is within bonding distance of the surface. It accepts 1 hydrogen bond.", "energy_from_the_same_zero_eV": -1.48}, {"binding": "No atom of it is within bonding distance of the surface, and it has no ordinary hydrogen bond.", "energy_from_the_same_zero_eV": -1.43}], "structure": {"about": "In Å, from the slab's nearest atom, with z along the outward normal.", "cell_ang": [[13.688, 0.0, 0.0], [-6.844, 11.855, 0.0], [0.0, 0.0, 34.0]], "adsorbate": ["Ta -1.13 -0.55 2.94", "C -1.20 1.74 6.21", "C -0.19 0.68 5.74", "C 1.17 1.34 5.53", "C -0.08 -0.42 6.80", "N -0.64 0.10 4.51", "H -1.26 2.56 5.50", "H -0.91 2.15 7.18", "H -2.20 1.30 6.31", "H 1.54 1.78 6.47", "H 1.10 2.13 4.78", "H 1.90 0.60 5.19", "H 0.63 -1.19 6.47", "H -1.05 -0.89 6.97", "H 0.28 -0.01 7.75", "C -0.16 -4.42 4.29", "C -1.23 -3.34 4.38", "N -1.32 -2.50 3.19", "C -1.59 -3.20 1.94", "C -2.88 -4.01 1.93", "H 0.82 -3.98 4.06", "H -0.38 -5.16 3.52", "H -0.08 -4.95 5.24", "H -1.02 -2.68 5.22", "H -2.20 -3.81 4.58", "H -0.73 -3.85 1.69", "H -1.62 -2.47 1.11", "H -2.81 -4.87 2.60", "H -3.11 -4.37 0.93", "H -3.72 -3.39 2.26", "C -5.05 -0.86 2.46", "C -3.84 -0.37 1.67", "N -2.85 0.34 2.48", "C -3.34 1.60 3.04", "C -3.70 2.63 1.98", "H -5.72 -1.47 1.84", "H -5.65 -0.03 2.83", "H -4.74 -1.46 3.32", "H -4.16 0.26 0.84", "H -3.34 -1.22 1.20", "H -4.21 1.42 3.69", "H -2.56 2.00 3.69", "H -4.55 2.30 1.38", "H -3.97 3.58 2.45", "H -2.84 2.79 1.33", "C 0.20 2.31 1.80", "C 1.14 1.13 1.73", "N 0.42 -0.15 1.59", "C 1.38 -1.28 1.54", "C 2.19 -1.52 2.82", "H -0.44 2.36 0.91", "H 0.78 3.24 1.84", "H -0.43 2.27 2.69", "H 1.75 1.11 2.64", "H 1.82 1.24 0.88", "H 0.83 -2.19 1.29", "H 2.07 -1.10 0.71", "H 2.88 -0.70 3.02", "H 1.55 -1.64 3.69", "H 2.78 -2.43 2.71"], "nearest_atoms_of_the_slab": ["H 0.00 0.00 0.00", "H -3.99 3.50 -0.13", "H -5.01 -1.58 -0.13", "H -1.06 -4.98 -0.12", "O 2.85 -0.44 -1.20", "O -1.07 2.95 -1.20", "O -4.00 -4.39 -1.20", "O -2.05 -2.14 -1.18", "O 1.87 2.38 -1.20", "O -3.02 0.69 -1.20", "O 0.89 -2.71 -1.20", "O -0.08 0.10 -1.04", "H 0.88 5.20 -0.12", "O -4.00 3.52 -1.10", "O -4.99 -1.58 -1.09", "O -5.95 1.25 -1.19", "H 3.83 -3.28 -0.12", "O -1.07 -4.96 -1.08", "Ti 1.25 -1.04 -2.21", "Ti -4.64 0.20 -2.22", "H 4.80 1.81 -0.12", "Ti 0.24 1.86 -2.19", "O 3.82 -3.26 -1.08", "Ti 3.09 1.23 -2.22", "Ti -2.78 -5.55 -2.22", "Ti -0.73 -3.19 -2.22", "O 0.88 5.20 -1.08", "O -3.03 -7.22 -1.19"]}}, "as_the_other_functionals_relaxed_it": {"vdW-DF2": {"lattice_longer_by_percent": 2.5, "distance_from_its_H_to_Ti_ang": 3.16}}, "orbital_levels_from_the_vacuum_eV": {"about": "An empty level within 1.2 eV of the vacuum is left out.", "r²SCAN+rVV10": {"free_adsorbate": {"highest_filled": -4.71}}}, "runs_below": "They are those on the slab with its adsorbate, and any that ran out of memory. The references' had like inputs, and are left out with their warnings. The first steps were stopped after six on purpose, which the DFT code can call a failure.", "run_times": ["run in the DFT code that needed more memory, 3 runs: 63 to 403 s each on 8 vCPUs (AMD EPYC, Intel Xeon).", "relaxations with a learned potential, and not DFT (256 atoms): 82 s on one shared H100.", "search for poses with the learned potential PET-MAD-S 1.6.0 and D3 (256 atoms): 3,549 s on 16 vCPUs (Intel Xeon).", "r²SCAN+rVV10 first steps from several poses in the DFT code, 3 runs (256 atoms): 2,660 to 5,014 s each on 16 vCPUs (AMD EPYC, Intel Xeon).", "r²SCAN+rVV10 relaxation, 5 runs (256 atoms): 709 to 2,613 s each on 16 vCPUs (AMD EPYC, Intel Xeon).", "r²SCAN+rVV10 single point, 4 runs (256 atoms): 612 to 1,213 s each on 32 vCPUs (Intel Xeon).", "rev-vdW-DF2 relaxation, 2 runs (256 atoms): 883 to 2,070 s each on 16 vCPUs (AMD EPYC).", "rev-vdW-DF2 single point, 2 runs (256 atoms): 173 to 344 s each on 32 vCPUs (Intel Xeon).", "vdW-DF2 relaxation, 2 runs (256 atoms): 959 to 1,366 s each on 16 vCPUs (Intel Xeon).", "vdW-DF2 single point, 2 runs (256 atoms): 248 to 347 s each on 32 vCPUs (AMD EPYC, Intel Xeon)."]}